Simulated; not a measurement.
{"formula": "Bi6ZnO7(PO4)2", "space_group": "C2", "property": "point defect", "of": {"defect": "Bi on Zn's site"}, "method": {"name": "r²SCAN supercell at one k-point, searched from several starting structures in PBEsol, corrected for its size, and set against HSE06's band edges", "program": "VASP 6.6.1, with our DFT code for the band edges and the permittivity, and pydefect 0.10.1 for the correction", "known_error": "This sort of defect wasn't checked systematically, but donors' levels deeper than 0.1 eV were 0.4 eV from measured ones on average, and anion vacancies' 0.6 eV; formation energies were 0.5 eV off for Schottky and Frenkel pairs, nearly all in halides, and a like calculation of neutral oxygen vacancies was 0.8 eV off."}, "notes": ["Charges from +3 to +1 were calculated, in a supercell of 144 atoms whose images lie 11.2 Å apart. There, at one mean-value k-point, away from Γ, VASP relaxed eleven defect structures with PBEsol, and then, with r²SCAN, the best at each charge that the defect held. A relaxation stops, often at its first step in the second functional, once it is predicted to gain under 4 meV more in the first or 8 meV in the second, and that gain is counted. One that runs out of steps may have up to 50 meV left. The size correction (after Kumagai and Oba) uses a static permittivity of 20 to 38 by axis.", "Only the nearest neighbours are listed, so longer bonds may be left out. In such a compound of Bi, HSE06's gap may be too wide as well as too narrow, and the levels' depths err with it. The edges' error also passes into the formation energies of charged states, and of those with a shallow or localised carrier.", "The remaining notes are on the crystal's structure and ground state.", "With spin–orbit coupling a gap in r²SCAN is usually too narrow, so it needn't be nearer the real one than the gap without."], "caution": "Some of these results are doubtful; see the notes after them.", "structure": {"cell": {"a": 15.232, "b": 5.456, "c": 17.123, "beta": 104.6}, "sites": [["Bi", "4c", 0.0219, 0, 0.4039], ["Bi", "4c", 0.0278, 0.543, 0.7444], ["Bi", "4c", 0.0709, 1.0072, 0.924], ["Bi", "4c", 0.0958, 0.5032, 0.0881], ["Bi", "4c", 0.1429, 0.0201, 0.244], ["Bi", "4c", 0.2083, 0.4855, 0.3904], ["Zn", "4c", 0.1893, 0.9761, 0.77], ["P", "4c", 0.1389, 0.4371, 0.5754], ["P", "4c", 0.2163, 0.4667, 0.8979], ["O", "2a", 0, 0.26, 0], ["O", "2a", 0, 0.7502, 0], ["O", "4c", 0.0229, 0.7373, 0.1612], ["O", "4c", 0.0327, 0.2333, 0.1595], ["O", "4c", 0.0516, 0.3837, 0.6044], ["O", "4c", 0.0688, 0.911, 0.7099], ["O", "4c", 0.0924, 0.7201, 0.3375], ["O", "4c", 0.0944, 0.2102, 0.3365], ["O", "4c", 0.1409, 0.2719, 0.5026], ["O", "4c", 0.1438, 0.7087, 0.5553], ["O", "4c", 0.1754, 0.6945, 0.8462], ["O", "4c", 0.176, 0.4502, 0.9706], ["O", "4c", 0.1808, 0.2386, 0.8438], ["O", "4c", 0.1795, -0.0239, 0.0835], ["O", "4c", 0.2063, 0.4034, 0.2646], ["O", "4c", 0.2222, 0.3598, 0.6449]], "relaxed_in": "r²SCAN", "starting_structure": "a calculated one from the Materials Project"}, "values": {"host_band_gap_eV": 4.06, "stable_charges": [3, 1], "further_charges_may_be_stable": true, "transition_levels": [{"charges": "+3/+1", "above_valence_band_eV": 1.05, "below_conduction_band_eV": 3.01}], "formation_energy_with_fermi_level_at_valence_band_top_eV": {"+3": -4.04, "+2": -2.75, "+1": -1.95}, "formation_energy_with_fermi_level_in_mid_gap_eV": 0.08, "growth_for_these_energies": {"favours_the_defect": "most", "chemical_potentials_from_elements_at_0_K_eV": {"Bi": 0.0, "Zn": -1.49}, "in_equilibrium_with": ["elemental Bi", "solid Bi₃O₃(PO₄) (structure by analogy)", "solid Bi₁₅O₂₁(PO₄) from the Materials Project"]}, "opposite_growth": {"chemical_potentials_from_elements_at_0_K_eV": {"Bi": -1.73, "Zn": -2.17}, "in_equilibrium_with": ["O₂ gas at 1000 K and 1 bar", "solid ZnO from the Materials Project", "solid BiPO₄ from the Materials Project"], "adds_to_formation_energy_eV": 1.04}, "capture_of_a_carrier": {"charge_before": 3, "captures": "electron", "zero_phonon_line_eV": 2.77, "relaxation_energy_eV": 1.31, "mean_phonon_energy_meV": 71, "huang_rhys_factor": null, "classical_barrier_to_nonradiative_capture_eV": 0.41, "emission_peak_if_radiative_eV": 1.46, "emission_width_at_300_K_eV": 0.76}}, "ground_state": {"method": "r²SCAN", "program": "our DFT code", "energy_above_hull_meV_per_atom": 0, "magnetic_order": "none"}, "notes_on_the_results": {"notes": ["Aligned by the mean electrostatic potential, HSE06's valence-band top lies 0.60 eV below r²SCAN's, and its conduction-band bottom 0.22 eV above r²SCAN's, whose gap is 3.24 eV with the supercell's settings. These values leave out spin–orbit coupling, which narrows the ground state's gap by 0.39 eV. Unless it is said below, a deep level stays put while those edges move, so its depth changes by that edge's shift.", "The level (+3/+1) takes more than one electron at once (negative U), and there the charge +2 lies 0.24 eV higher. It isn't known whether the defect can turn negative.", "At a charge of +3, it has 6 O at 1.99 to 2.26 Å, where Zn had 4 O at 1.87 to 2.06 Å, and lies 0.5 Å off the site, and one O atom has moved 1.2 Å towards the defect's site. At a charge of +1, it has 5 O at 2.08 to 2.50 Å, where Zn had 4 O at 1.87 to 2.06 Å, and lies 0.4 Å off the site, and 2 O atoms have moved 1.2 to 1.3 Å away from the defect's site.", "At a charge of +3 the defect can capture an electron from the conduction-band bottom, which frees 2.77 eV. The atoms then move, by 5.0 amu^½ Å in mass-weighted distance, and give 1.31 eV to phonons, so the emission peaks at 1.46 eV. Of that relaxation, 0.23 eV is the correction for the cell's size, mostly for the ions' polarisation beyond it. The motion and its forces are only those within the cell. By the forces that set off that motion, the phonons' mean energy is 71 meV, and so the Huang–Rhys factor is 18. That makes the band 0.72 eV wide at half its height in the cold, and 0.76 eV at 300 K. The two states' parabolas cross 0.41 eV up, which is the classical barrier to capture without light. Any error in HSE06's gap passes into these energies. This capture is at the level (+3/+2), 1.29 eV above the valence-band top and 2.77 eV below the conduction-band bottom. That isn't among the levels above, since the state at a charge of +2 misses being stable by 0.24 eV where it comes nearest. In that state, with one unpaired electron and 71% of the atoms' spin on two O and one Bi, it has 6 O at 2.11 to 2.47 Å, where Zn had 4 O at 1.87 to 2.06 Å, and lies 0.5 Å off the site, and one O atom has moved 1.1 Å towards the defect's site. Stiff modes rule the phonons' mean energy, and far softer ones the atoms' motion, so that Huang–Rhys factor can't be trusted. In our tests in GaN, this method's emission peaks were 0.15 to 0.9 eV too low.", "These further numbers aren't settled. With a calculated band mass of 0.71 free-electron masses, a hydrogen-like model would bind the electron at a charge of 0 by roughly 0.012 eV.", "No charge more negative than +1 was calculated. The defect may rearrange again to take more carriers, so which of those are stable isn't known.", "These numbers aren't settled, and are only for information. With the Fermi level at the valence-band top, the formation energy came out at 2.10 eV or less at a charge of 0. A bound isn't a run's energy, but that of the next charge with a weakly bound carrier added.", "O₂ is taken as no richer than at 1000 K and 1 bar, and all else is at 0 K. With the Fermi level less than 1.95 eV above the valence-band top its energy is below zero, so it would form until it had pushed the Fermi level back.", "The remaining notes are on the crystal's structure and ground state.", "The ground state's band edges weren't searched for again with spin–orbit coupling, so its gap with that may be too wide.", "Without spin–orbit coupling, a wide gap in r²SCAN of an oxide of Bi is typically within about 10% of the measured edge of absorption."]}, "run_times": {"this_property": ["Our DFT code, r²SCAN single point, 2 runs (48 atoms): 20 s (25 k-points) and 49 s (80 k-points) on 16 vCPUs (AMD EPYC).", "Our DFT code, HSE06 single point with band energies (48 atoms, 12 k-points, bands at 5 k-points): 7.1 min on 32 vCPUs (AMD EPYC).", "Our DFT code, r²SCAN single point with band energies (48 atoms, 36 k-points, bands at 4 k-points): 28 s on 16 vCPUs (AMD EPYC).", "Our DFT code, r²SCAN DFPT Γ-point phonons, permittivity and Born charges with their ground state (48 atoms, 25 k-points, further k-points of its own for the field's response): 9.5 min on 16 vCPUs (AMD EPYC).", "pydefect, finite-size charge corrections, 16 runs: 2 to 5 s each on 4 vCPUs (AMD EPYC), summing to 52 s.", "Its runs, timed or not, include those on the perfect crystal, and any on an element, but not those behind its hull of competing phases."]}}